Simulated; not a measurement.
{"property": "binding of a point defect to a dislocation", "host": "ZnO", "host_structure": "wurtzite", "dislocation": "threading edge (a-type) dislocation", "burgers_vector": "1/3⟨11-20⟩, 3.24 Å long", "line": "[0001]", "glide_plane": "{1-100}", "form": "8 ring (rings as seen along the line)", "defect": "Na in place of Zn", "series": ["Substitutes for Zn, and its vacancy, at the threading edge (a-type) dislocation (8 ring) in ZnO, by defect", "Na in place of Zn at the dislocations of ZnO, by dislocation"], "definition": "The defect's energy in the perfect crystal less that at its best place found at the core, each over the same cell without it, so that a positive value means attraction. The defect is defined by the atoms added and removed, and may take any shape. The main value has the Fermi level at the middle of each method's own gap, and on each side the charge that HSE06 makes stable there, among those found. The cores' own bands keep their filling.", "cell": "A periodic cell of 680 atoms, 10.4 Å long along the line, has two straight dislocations of opposite sign. Each lies 18 Å from the nearest other, and the cell was strained to cancel its mean stress, except along the line. One dislocation takes the defect.", "method": "Plane-wave PAW DFT in our DFT code, at 0 K, with no vibrations or spin–orbit coupling. Every run has a cutoff of 330 eV (the middle of its fade, and below the program's default for many elements) and Gaussian smearing of 0.01 eV. r²SCAN relaxed the structures, at its own lattice. The values in HSE06 and a dielectric-dependent r²SCAN hybrid (23.0% exact exchange, which is 1/ε∞ in r²SCAN) are single points on those. Each supercell's energy follows our DFT code's search for lower electronic states, magnetic ones included. The reference is a perfect supercell of 672 atoms with the same length along the line. Forces are under 0.02 eV/Å, at the k-point (¼, ¼, ¼). Charged cells have Kumagai and Oba's correction, with r²SCAN's static permittivity (a mean of 9.1), and the two cells are aligned by the potential at the atoms farthest from the cores. A charge counts only where our own test finds its carriers bound to the defect, and not spread through the cell or along a core. A carrier that only a hybrid's own relaxation would trap is missed.", "search": "At the core the learned potential PET-MAD made 62 relaxations, from unlike sites and from random leaps. At each charge of the main search another learned potential relaxed 42 starts. DFT relaxed 12 structures: the lowest of those and some sites picked for their strain or bonding, and at other charges its own lowest and some with a bond opened. The perfect crystal was searched likewise, with 3 in DFT.", "known_errors": "This kind of calculation missed its small check against measurements. In Si, r²SCAN binds neutral O 44% and neutral B 90% more strongly than measured, and neutral Au 53% more weakly, though measurements average over sites. A weaker check of sites, mostly against images of nitride alloys, passed with 9 of 10: in eight cases in GaN, AlN and diamond (four from one experiment) r²SCAN puts the solute on the observed side of the core, as its size alone would, and in GaN it picks the dislocation that gathers more Al, but not the one that gathers more Mg. Binding energies in other hosts, and the charge levels, are unchecked. In 15 repeats, a cell with 1.8 times the atoms changed r²SCAN's binding by 0.025 eV (3%) on average, and by up to 0.08 eV (20%) for a charged dopant in GaAs. In 5, a longer line changed it by 0.016 eV (1%) on average. In 29 random cases, two searches from different seeds, one twice as wide and neither with exchanges of atoms, gave main values within 0.05 eV in 25. For a vacancy and an interstitial in SiC they differed by 0.6 and 0.7 eV (19 and 66%). In 6 cases the energy at some charge differed by over 0.1 eV, so the other charges and the levels are less sure. On 67 bindings in 14 semiconductors, r²SCAN in VASP differed by 0.024 eV (2%) on average, and at most by 0.18 eV (43%), for Cu in InP. That leaves out five in which VASP ended in another spin state, and those in which it gave no value. In 58 tests of r²SCAN, PBEsol and RPBE on small cells, these settings gave forces within 0.5% of those at 600 eV with the default cores.", "charge": {"at_the_core": -1, "in_the_perfect_crystal": -1}, "binding_energy_eV": {"r²SCAN": 0.9, "HSE06": 0.93, "dielectric-dependent r²SCAN hybrid": 0.99}, "agreement": "All find attraction. They span 0.09 eV, or 10% of their mean size.", "by_charge": {"+1": {"r²SCAN at the core": "leaves holes in a band", "r²SCAN in the perfect crystal": "leaves holes in a band"}, "0": {"r²SCAN at the core": "5 O at 2.34–2.43 Å, 1.0 μB", "r²SCAN in the perfect crystal": "leaves holes in a band"}, "−1": {"r²SCAN at the core": "5 O at 2.33–2.44 Å, 0.0 μB", "r²SCAN in the perfect crystal": "4 O at 2.19–2.20 Å, 0.0 μB", "binding_eV": {"r²SCAN": 0.9, "HSE06": 0.93}}}, "charge_levels": {"about": "Transitions between the charges that count, in eV above the perfect crystal's valence edge, so with no shallow, hydrogen-like ones. HSE06 has only the charges that r²SCAN makes stable in or near its gap, at the core or in the crystal. The core's are given only within the window in which the clean core stays neutral, as judged by the clean array's bands and by opening or forming a bond to trap two carriers, with like trials of one.", "r²SCAN": {"crystal's_gap": 1.26, "in_the_perfect_crystal": "none found", "window": [0.18, 1.19], "at_the_core": {"0/−1": 0.34}, "binding_eV_with_the_Fermi_level_at_the_window's_ends": [1.06, 0.9]}, "HSE06": {"crystal's_gap": 2.54, "in_the_perfect_crystal": "none found", "window": [0.21, 2.45], "at_the_core": {"0/−1": 0.66}, "binding_eV_with_the_Fermi_level_at_the_window's_ends": [1.38, 0.93]}}, "by_place": {"about": "r²SCAN's binding at each unlike place that it relaxed, with the charge −1 there and in the perfect crystal.", "columns": ["x from the core's middle (Å)", "y", "the clean site's volume (% over the crystal's)", "nearest atoms", "binding (eV)"], "rows": [[1.4, 1.6, 3.1, "5 O at 2.33–2.44 Å", 0.9], [-0.2, 2.5, 6.0, "4 O at 2.26–2.34 Å", 0.85], [3.1, 2.6, 1.9, "4 O at 2.22–2.41 Å", 0.79], [-0.2, 0.0, 4.4, "5 O + 3 Zn at 2.22–2.73 Å", 0.65], [13.5, 3.1, 0.4, "4 O at 2.20–2.22 Å", 0.11, "between the dislocations"], [1.2, -1.3, -6.5, "4 O at 2.13–2.19 Å", -0.23]]}, "structures_in_r²SCAN": {"about": "Of the main states. Atoms are given in Å from the guest, with z along the line, and at the core y normal to {1-100}. The crystal's nearest neighbours are 1.97 Å apart. A Löwdin charge depends on its basis, and suits only a comparison of the two places.", "clean_core": {"period_ang": 5.21, "in_5.21_ang_of_line": {"rings_of_3_4_5_or_7_atoms": {}, "atoms_without_their_four_usual_neighbours": {"O bonded to 3 Zn": 1, "Zn bonded to 3 O": 1}}, "shortest_and_longest_bonds_ang": {"Zn–O": [1.86, 2.1]}, "least_and_greatest_bond_angle_deg": [86, 135]}, "at_the_core": {"ang_from_the_core's_middle": 2.1, "side": "away from the extra half-plane (stretched)", "clean_site's_Voronoi_volume_percent_over_the_crystal's": 3.1, "clean_site's_neighbours": {"O": 4}, "electron's_potential_energy_at_the_clean_site_over_the_far_atoms'_eV": -0.17, "nearest_atoms": "5 O at 2.33–2.44 Å", "ang_off_its_site": 0.17, "host_atoms_that_moved_over_0.3_bonds": 0, "Lowdin_charge_e": 0.68, "moment_added_to_the_cell_muB": 0.0, "charge_correction_eV": 0.05, "atoms": ["Na 0.00 0.00 0.00", "O 1.38 -1.77 -0.61", "O -1.42 -1.78 -0.59", "O -2.00 1.12 -0.56", "O 2.00 1.13 -0.55", "O 0.00 -0.06 2.44", "Zn -0.01 -2.93 0.05", "O 0.02 -0.05 -3.08", "Zn -1.79 1.01 -2.48", "Zn 1.81 1.03 -2.48", "Zn 1.29 -1.75 -2.50", "Zn -1.34 -1.82 -2.48", "Zn -1.75 2.90 0.12", "Zn 1.76 2.91 0.12", "Zn -1.75 1.01 2.79", "Zn 1.76 1.03 2.79", "Zn 1.29 -1.74 2.75", "Zn -1.33 -1.77 2.76"]}, "in_the_perfect_crystal": {"nearest_atoms": "4 O at 2.19–2.20 Å", "ang_off_its_site": 0.06, "host_atoms_that_moved_over_0.3_bonds": 0, "Lowdin_charge_e": 0.68, "moment_added_to_the_cell_muB": 0.0, "charge_correction_eV": 0.05, "atoms": ["Na 0.00 0.00 0.00", "O 0.00 2.08 -0.67", "O 1.80 -1.04 -0.67", "O -1.80 -1.04 -0.67", "O 0.00 0.00 2.20", "Zn -1.62 -0.94 -2.59", "Zn 0.00 1.88 -2.59", "Zn 1.63 -0.94 -2.59", "O 0.00 0.00 -3.22", "Zn 0.00 1.87 2.64", "Zn -1.62 -0.93 2.64", "Zn 1.62 -0.93 2.64", "Zn -3.25 -0.01 0.03", "Zn 3.25 -0.01 0.03", "Zn 1.64 -2.81 0.03", "Zn -1.62 2.82 0.03", "Zn 1.62 2.82 0.03", "Zn -1.64 -2.81 0.03"]}}, "run_times": ["r²SCAN relaxation of the host alone in the dipole's cell, with a search for lower electronic states, in our DFT code (680 atoms): 58 s on one H100.", "a search of a defect's sites and shapes, with the learned potential PET-MAD, 2 runs (672 to 680 atoms): 314 to 348 s each on 16 vCPUs (AMD EPYC, Intel Xeon).", "r²SCAN relaxation of the defect in the dipole's cell, with a search for lower electronic states, in our DFT code, 12 runs (680 atoms): 41 to 269 s each on one H100.", "relaxations with a learned potential, and not DFT, 6 runs (672 to 680 atoms): 4 to 20 s each on one shared H100.", "HSE06 single point of the defect in the dipole's cell, with a search for lower electronic states, in our DFT code, 3 runs (680 atoms): 88 to 109 s each on one H100.", "HSE06 single point of the host alone in the dipole's cell, with a search for lower electronic states, in our DFT code (680 atoms): 89 s on one H100.", "r²SCAN relaxation of carriers that the clean core traps, in the dipole's cell, with a search for lower electronic states, in our DFT code, 9 runs (680 atoms): 41 to 124 s each on one H100.", "dielectric-dependent r²SCAN hybrid single point of the defect in the dipole's cell, with a search for lower electronic states, in our DFT code (680 atoms): 116 s on one H100.", "dielectric-dependent r²SCAN hybrid single point of the host alone in the dipole's cell, with a search for lower electronic states, in our DFT code (680 atoms): 114 s on one H100.", "r²SCAN relaxation of the host alone in the perfect supercell, with a search for lower electronic states, in our DFT code (672 atoms): 620 s on 32 vCPUs (AMD EPYC).", "r²SCAN relaxation of the defect in the perfect supercell, with a search for lower electronic states, in our DFT code, 3 runs (672 atoms): 40 to 75 s each on one H100.", "HSE06 single point of the defect in the perfect supercell, with a search for lower electronic states, in our DFT code (672 atoms): 86 s on one H100.", "HSE06 single point of the host alone in the perfect supercell, with a search for lower electronic states, in our DFT code (672 atoms): 86 s on one H200.", "dielectric-dependent r²SCAN hybrid single point of the defect in the perfect supercell, with a search for lower electronic states, in our DFT code (672 atoms): 126 s on one H100.", "dielectric-dependent r²SCAN hybrid single point of the host alone in the perfect supercell, with a search for lower electronic states, in our DFT code (672 atoms): 106 s on one H200."]}